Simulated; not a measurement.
{"formula": "CeNiAl4", "space_group": "Cmcm", "property": "electric field gradients and quadrupole couplings", "method": {"name": "r²SCAN", "program": "our DFT code", "known_error": "In our tests on 74 crystals, none a known magnet or with a U, 83 quadrupole couplings lay typically 10% from the measured ones, but small ones can be far off, and in four salts with nearly degenerate d orbitals Fe's Mössbauer splittings were mostly 1.6 to 3 times too large."}, "notes": ["The gradients are for atoms at rest. Vzz is the tensor's principal value of largest size. A coupling is the size of eQVzz/h, for the isotope's tabulated quadrupole moment Q (Stone, IAEA, INDC(NDS)-0833, 2021). A site's number counts its element's sites in the structure's order.", "Spin–orbit coupling is left out, which can move the gradients at and beside Ce. In our tests it moved some heavy elements' by next to nothing, and Bi's in Bi₂Se₃ by over half.", "The gradient at Ni is less sure than the known error says. In our repeats of gradients over 0.3 × 10²¹ V/m² that passed our other checks, our DFT code's and VASP's sizes differed by over a quarter at 17 of 48 sites of Ni and 12 of 44 of Ir, against 4% of all others.", "The remaining notes are on the crystal's structure and ground state.", "r²SCAN leaves the 4f electron of trivalent Ce at the Fermi level, which can make an insulator a metal. A partly filled 4f shell has several states in r²SCAN, and a calculation can end in one that is up to 0.1 eV per atom above the lowest.", "r²SCAN can give a metal moments that are too large, or that the real one lacks, and can choose the wrong order."], "caution": "Some of these results are doubtful; see the notes after them.", "values": {"sites": {"Ce": {"Vzz_1e21_V_per_m2": null}, "Ni": {"Vzz_1e21_V_per_m2": 1.31, "asymmetry": 0.87, "isotope": "61Ni", "quadrupole_coupling_size_MHz": 5.12, "highest_NQR_line_MHz": 2.86}, "Al1": {"Vzz_1e21_V_per_m2": 1.64, "asymmetry": 0.76, "isotope": "27Al", "quadrupole_coupling_size_MHz": 5.82, "highest_NQR_line_MHz": 1.6}, "Al2": {"Vzz_1e21_V_per_m2": -3.32, "asymmetry": 0.34, "Vzz_axis": "along b (towards a neighbouring Ni)", "isotope": "27Al", "quadrupole_coupling_size_MHz": 11.8, "highest_NQR_line_MHz": 3.46}, "Al3": {"Vzz_1e21_V_per_m2": 2.14, "asymmetry": 0.78, "Vzz_axis": "along b", "isotope": "27Al", "quadrupole_coupling_size_MHz": 7.59, "highest_NQR_line_MHz": 2.08}}}, "structure": {"cell": {"a": 4.113, "b": 15.631, "c": 6.597}, "sites": [["Ce", "4c", 0, 0.3856, 0.25], ["Ni", "4c", 0, 0.7257, 0.25], ["Al", "4a", 0, 0, 0], ["Al", "4c", 0, 0.5789, 0.25], ["Al", "8f", 0, 0.1911, 0.0537]], "relaxed_in": "r²SCAN", "starting_structure": "a calculated one from the Materials Project"}, "ground_state": {"method": "r²SCAN", "program": "our DFT code", "energy_above_hull_meV_per_atom": 1, "magnetic_order": "antiferromagnetic"}, "notes_on_the_results": {"notes": ["In 10²¹ V/m², Vzz comes out as +6.77 (asymmetry 0.70) at Ce. That isn't given as a value, since the f shell may be partly filled, and this calculation can't be relied on for which of its orbitals are filled.", "By Löwdin's projections, Al1's p orbital along the axis of Vzz holds 0.63 electrons, and the two across it 0.72 each on average; Al2's p orbital along the axis of Vzz holds 0.79 electrons, and the two across it 0.65 each on average; Al3's p orbital along the axis of Vzz holds 0.69 electrons, and the two across it 0.79 each on average. These counts move charge from anions to cations, so they compare only between sites with like neighbours, and to about 0.03 electron. In our tests an imbalance of under 0.2 electron followed the gradient poorly.", "At Ni, a coarser mesh of k-points may change the gradient by up to a quarter, or by 0.04 × 10²¹ V/m² where it is small.", "The gradients are those of the magnetic state, whose order, uneven filling of the orbitals or slight distortion can give a site a gradient or an asymmetry that the structure's symmetry forbids. Where it makes a site's atoms differ, the largest is given. Vzz runs from +1.53 to +1.64 at Al1. An NQR line leaves out the hyperfine field of that order, which would split it.", "Where the asymmetry is near 1, Vzz's sign and axis say little.", "The remaining notes are on the crystal's structure and ground state.", "In its magnetic order, a distortion shifts atoms by up to 0.01 Å, which is averaged out in the structure that is given."]}, "run_times": {"this_property": ["Our DFT code, r²SCAN single point with electric field gradients, with its SCF unconverged (24 atoms, 504 k-points, spin-polarised): 16 min on 16 vCPUs (AMD EPYC).", "Our DFT code, r²SCAN single point with electric field gradients (24 atoms, 504 k-points, spin-polarised): 26 min on 32 vCPUs (Intel Xeon).", "Our DFT code, r²SCAN single point with electric field gradients (24 atoms, 216 k-points, spin-polarised): 7.8 min on 16 vCPUs (AMD EPYC).", "Our DFT code, r²SCAN single point (24 atoms, 216 k-points, spin-polarised): 9.2 min on 16 vCPUs (AMD EPYC).", "Together these used 22 vCPU-hours."]}}